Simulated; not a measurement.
{"formula": "Ce4FeBi2", "space_group": "I4/mmm", "property": "magnetic ground state among collinear orders", "method": {"name": "r²SCAN+rVV10", "program": "dft", "known_error": "On compounds of Ce, Yb and the actinides in our tests, it told rightly whether a magnet has a net moment or is an antiferromagnet in 29 of 41, and gave moments to 30 of 43 that have no magnetic order. Its competing phases and elements may have used any of our builds. Put on one zero, their energies agreed within 0.13 meV per atom in nine of ten, but about one magnetic run in fifty ended in another state."}, "notes": ["The moments are spins alone, and a site's is that within a sphere whose radius is about 0.4 of its atom's shortest bond.", "A label such as Ce1 counts that element's sites, in the structure's order.", "The values with spin–orbit coupling rest on a further run, with no atom moved and the spins started along c. All the others leave it out. A small change in Ce's spin doesn't show that the coupling matters little.", "The polarisation is averaged over about 0.1 eV.", "Moments that are too large can reverse the polarisation's sign, as they do in iron.", "r²SCAN leaves the 4f electron of trivalent Ce at the Fermi level, which can make an insulator a metal. A partly filled 4f shell has several states in r²SCAN, and a calculation can end in one that is up to 0.1 eV per atom above the lowest.", "In our tests, without rVV10, r²SCAN made most magnetic metals' net moments too large, a few by over half. A weak moment can be several times too large, and even a large one may not be real.", "The moment on Ce is the spin alone, without the orbital moment, which opposes the spin and is usually larger."], "caution": "Some of these results are doubtful; see the notes after them.", "structure": {"cell": {"a": 4.781, "c": 17.828}, "sites": [["Ce", "4c", 0, 0.5, 0], ["Ce", "4e", 0, 0, 0.1695], ["Fe", "2a", 0, 0, 0], ["Bi", "4e", 0, 0, 0.358]], "relaxed_in": "r²SCAN+rVV10", "starting_structure": "a calculated one from the Alexandria database"}, "values": {"magnetic_order": "ferromagnetic", "kind_of_order_is_decided_in_this_method": true, "net_moment_μB_per_formula_unit": 3.42, "magnetisation_T": 0.2, "site_moments_μB": {"Ce1": 0.34, "Ce2": 1.11, "Fe": -0.24, "Bi": -0.03}, "spin_polarisation_at_fermi_level_percent": 43, "with_spin_orbit": {"sizes_of_spin_moments_μB": {"Ce": {"from": 0.38, "to": 1.11}, "Fe": 0.24}, "net_spin_moment_μB_per_formula_unit": 3.62}, "without_it_on_the_same_k_points": {"sizes_of_spin_moments_μB": {"Ce": {"from": 0.41, "to": 1.12}, "Fe": 0.26}, "net_spin_moment_μB_per_formula_unit": 3.66}, "list_of_orders": [{"order": "parallel spins", "energy_meV_per_magnetic_atom": 0}, {"order": "spins opposed in all of the Ce2–Ce2 pairs at 4.43 Å and all of the Ce1–Fe pairs at 2.39 Å", "energy_meV_per_magnetic_atom": 9.7}, {"order": "parallel spins with another filling of the orbitals", "energy_meV_per_magnetic_atom": 13.6}]}, "ground_state": {"method": "r²SCAN+rVV10", "program": "dft", "energy_above_hull_meV_per_atom": 0}, "notes_on_the_results": {"notes": ["By their coarse meshes of k-points, the list's energies can be several meV off.", "This is the lowest state found from 22 collinear starts. The list's distances and energies, per magnetic atom, are from rougher runs with fewer k-points, on the structure relaxed from parallel spins. With the two compared states relaxed and with the full k-points, the best other state lies 11.0 meV per magnetic atom higher. The list leaves out further states, from +17.5 up. The atoms that count as magnetic here are half of the Ce."]}}